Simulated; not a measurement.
{"formula": "MgInMoO4", "space_group": "Imma", "property": "electronic permittivity and Born charges", "method": {"name": "HSE06 perturbation theory, with the ions held, on the structure from r²SCAN+U (U = 2.7 eV on Mo), in its magnetic order and averaged over that order's domains", "program": "dft", "known_error": "In our tests of HSE06 on 15 magnetic insulators, beside four in which it gave no value or didn't finish, the electronic permittivity was typically 6% from the measured one, and no crystal's mean error was much over 10%, except in two compounds of Eu, whose values were 20 and 51% too high, but no tested crystal had a moment on a 4d or 5d metal."}, "notes": ["The indices and the reflectance, at normal incidence, hold well below the gap and above the vibrations, and the polarisability is by Clausius and Mossotti's relation. A single permittivity is a mean over directions, and the single index and the reflectance follow from the mean electronic permittivity. The principal indices are listed lowest first, and the birefringence is their spread.", "Tensors have x along a and y in the plane of a and b, and a Born tensor is that of the atom at its site's listed position, with a row for each direction of the field. An element's sites are numbered in the structure's order.", "The structure's stability wasn't tested in HSE06.", "The remaining notes are on the crystal's structure and ground state.", "The gap in r²SCAN+U may be too narrow, but a U on Mo or W can also open a gap in a crystal that is really a metal.", "r²SCAN+U can choose the wrong magnetic order, or give one to a crystal that really has none."], "caution": "The crystal's structure or ground state is in some doubt; see the notes after the results.", "structure": {"cell": {"a": 6.344, "b": 6.128, "c": 8.976}, "sites": [["Mg", "4e", 0, 0.25, 0.6245], ["In", "4c", 0.25, 0.25, 0.25], ["Mo", "4a", 0, 0, 0], ["O", "8h", 0, 0.0089, 0.2393], ["O", "8i", 0.2397, 0.25, 0.0063]], "relaxed_in": "r²SCAN+U (U = 2.7 eV on Mo)", "starting_structure": "a calculated one from the Alexandria database"}, "values": {"electronic_permittivity": 4.08, "refractive_index": 2.02, "principal_refractive_indices": [1.94, 1.964, 2.15], "birefringence": 0.21, "reflectance_below_the_gap": 0.114, "electronic_polarisability_Å3_per_formula_unit": 10.6, "electronic_permittivity_tensor": [[3.76, 0, 0], [0, 4.62, 0], [0, 0, 3.86]], "born_charges_e": [{"site": "Mg", "mean": 2.25, "tensor": [[2.35, 0, 0], [0, 2.14, 0], [0, 0, 2.26]]}, {"site": "In", "mean": 3.12, "tensor": [[3.46, 0, 0.86], [0, 2.7, 0], [0.93, 0, 3.19]]}, {"site": "Mo", "mean": 2.87, "tensor": [[2.24, 0, 0], [0, 3.51, 0.57], [0, 0.43, 2.85]]}, {"site": "O1", "mean": -2.06, "tensor": [[-1.89, 0, 0], [0, -1.85, -0.08], [0, 0, -2.44]]}, {"site": "O2", "mean": -2.06, "tensor": [[-2.14, 0, -0.04], [0, -2.33, 0], [-0.11, 0, -1.72]]}]}, "ground_state": {"method": "r²SCAN+U", "program": "dft", "energy_above_hull_meV_per_atom": 28, "magnetic_order": "antiferromagnetic"}, "notes_on_the_results": {"notes": ["The remaining notes are on the crystal's structure and ground state.", "A U works against bonds between atoms of Mo or W, and favours moments in their place. In this crystal, atoms of Mo or W have moments, and their polyhedra share edges or faces. Not all such neighbours really bond. But if these do, their moments, their couplings and the gap may be false, and a form with shorter bonds may be more stable. An oxide may also seem much more stable than it is: of 36 with such moments, the U lowered the energy above the hull in 28, and by over 100 meV per atom in 11."]}, "run_times": {"this_property": ["HSE06 single point (28 atoms, 15 k-points, spin-polarised): 24 s on 16 vCPUs (AMD EPYC).", "HSE06 DFPT permittivity and Born charges with their ground state (28 atoms, 15 k-points, further k-points of its own for the field's response, spin-polarised): 12 min on 32 vCPUs (Intel Xeon).", "Together these used 6.3 vCPU-hours."]}}